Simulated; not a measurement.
{"property": "migration barrier of a dopant or an impurity", "host": "YF3", "host_structure": "orthorhombic", "guest": "Co", "defect": "interstitial Co", "charge": 3, "unpaired_electrons": 0, "choice_of_charge": "A rough first look in r²SCAN tried the charges +3, +2, +1 and 0. This one was taken as the lowest of those over part of the gap. It needn't be the stable one at a given Fermi level.", "definition": "The highest point of the lowest path that was found on which the guest can travel without end in at least one direction, counted from the defect's lowest form (a form is a relaxed local minimum), at a fixed charge and spin. As for diffusion in equilibrium, the path needn't pass through that form, though a guest that starts there has to get out of it first. The guest may take a host atom's site while that atom stays beside it (within 3.3 Å for the lowest form, unless the path has a lower one, and about 4.6 Å on the way, or 0.3 Å more in the larger cell). It leaves out the energy to form the defect, and any trapping at others.", "method": "Plane-wave PAW DFT in our DFT code, on the host's r²SCAN lattice, with the supercell fixed and all atoms free. Forms were relaxed from many starts and joined by climbing-image elastic bands, in r²SCAN at 420 eV, in 64 sites with one mean-value k-point. The search then went on from its low forms and hops in 256 sites with the Γ point. In all it took 400 relaxations and 371 bands in r²SCAN. r²SCAN's barrier is from single points on the deciding structures, at 520 eV with one mean-value k-point. This spin's search had no spin polarisation, but single points showed that the saddle that is highest as a closed shell is lower once opposite spins may part. So the path's hops were relaxed again with spin polarisation and no net moment (broken symmetry), from the highest down, until the one that sets the barrier had been. Each kept its ends fixed, and began from the triplet's moments with those on one side reversed. Such a state mixes the singlet with higher spins, and the barrier has no spin projection. The HSE06 runs that are listed aren't used. A charged cell has a uniform background, and no correction, which would nearly cancel in a barrier. There is no zero-point, thermal, spin–orbit or added dispersion term.", "known_errors": "Against measured barriers of interstitials, r²SCAN missed 13 in covalent semiconductors, mostly silicon, by 0.11 eV on average (at worst 0.75 too low); 5 of H, Li and He in TiO₂, SnO₂ and In₂O₃ by 0.42 eV on average (at worst 1.15 too low); and 10 loosely measured ones, most in nitrides, by 0.43 eV on average (at worst 1.15 too low). HSE06 did about as well. None was of a halogen or in HfO₂, ZrO₂ or Al₂O₃, and a measured barrier can include trapping or be along a harder direction. The search can miss a lower form or path. A second one, with other random starts and twice the effort, moved 3 of 97 barriers by over 0.1 eV. VASP, on the same structures, came within 0.02 eV of 18 r²SCAN barriers of closed-shell defects in hosts with a gap, on average, and 0.11 at worst. None of those checks was of a broken-symmetry barrier, which needn't be nearer the truth than the closed shell's.", "doubts": ["Some of these results are doubtful; see the notes after them."], "migration_barrier_eV": {"r2SCAN": 2.52, "HSE06": null}, "r2SCAN_barrier_is_for_travel": "at least along [0 1 0], and perhaps in more directions, which were calculated only with closed shells", "why_null": {"HSE06": "HSE06 was run only as a closed shell, which in r²SCAN isn't the lowest electronic state at one or more of this path's saddles."}, "directions": null, "path": {"about": "Structures and energies here are r²SCAN's as relaxed, before the final single points, and energies count from form A. A letter stands for all of a form's copies by symmetry, and a hop may be taken either way. Up to five of the lowest forms are listed, with those on the path. Other atoms than those named may lie well off their sites. A hop with an expectation of S² was relaxed with spin polarisation, but for its ends, which keep the closed shell's structures, so that their energies are upper bounds. The forms and any other hops are closed shells. Apart from form A they may be too high for that reason, and so can't be ranked against the spin-polarised hops. Those that are likeliest to be are null. The record's other entries that were calculated only with closed shells, such as its directions, are null.", "forms": {"A": {"r2SCAN_energy_eV": 0.0, "is": "Co between the sites. Nearest to the guest are 6 F at 1.81 to 1.83 Å."}, "B": {"r2SCAN_energy_eV": null, "is": "Co between the sites. Nearest to the guest are 6 F at 1.79 to 1.84 Å."}, "C": {"r2SCAN_energy_eV": null, "is": "Co between the sites. Nearest to the guest are 6 F at 1.79 to 1.86 Å."}, "D": {"r2SCAN_energy_eV": null, "is": "Co between the sites. Nearest to the guest are 6 F at 1.80 to 1.87 Å."}, "E": {"r2SCAN_energy_eV": null, "is": "Co between the sites. Nearest to the guest are 6 F at 1.80 to 1.86 Å."}, "F": {"r2SCAN_energy_eV": null, "is": "Co between the sites. Nearest to the guest are 6 F at 1.78 to 1.84 Å."}}, "hops": [{"hop": 1, "between": ["A", "D"], "largest_moves": "F by 1.1 Å and Co by 0.8 Å", "r2SCAN_energies_along_it_eV": null}, {"hop": 2, "between": ["D", "B"], "largest_moves": "Co by 0.9 Å and F by 0.8 Å", "r2SCAN_energies_along_it_eV": [1.75, 1.76, 2.03, 1.5, 1.34], "expectation_of_S_squared_at_its_saddle": 1.13}, {"hop": 3, "between": ["F", "B"], "largest_moves": "F by 1.1 Å, F by 1.0 Å and Co by 0.9 Å", "r2SCAN_energies_along_it_eV": [1.86, 2.11, 2.52, 2.26, 1.6, 1.34], "is_the_highest": true, "its_moments_or_occupations_change_on_the_way": true, "expectation_of_S_squared_at_its_saddle": 0.94}], "a_sequence_of_hops_that_repeats": [1, 2, 3, 3, 2, 1], "at_the_highest_saddle": "Nearest to the guest are 5 F at 1.77 to 1.82 Å."}, "other_spins_with_energies_over_this_lowest_form": [{"unpaired_electrons": 4, "lowest_form_eV": {"r2SCAN": 0.51}, "top_of_its_path_eV": {"r2SCAN": 2.11}}, {"unpaired_electrons": 2, "lowest_form_eV": {"r2SCAN_in_the_smaller_cell": 0.63}, "top_of_its_path_eV": {"r2SCAN_in_the_smaller_cell": 2.62}}], "r2SCAN_as_relaxed_by_sites_in_the_supercell_eV": {"256": 2.52}, "structures": {"about": "The cells are the host's r²SCAN ones. The atoms are those within 4.5 Å of the guest, in Å from it, as r²SCAN relaxed them. The saddle needn't lie beside the lowest form.", "space_group": "Pnma (62)", "conventional_cell_ang": [[6.374, 0.0, 0.0], [0.0, 6.862, 0.0], [0.0, 0.0, 4.377]], "supercell_ang": [[12.748, 0.0, -8.754], [-12.748, 0.0, -8.754], [0.0, 13.723, 8.754]], "lowest_form": ["Co 0.00 0.00 0.00", "F -0.23 -1.70 -0.57", "F 0.24 1.70 0.57", "F -0.86 -0.45 1.54", "F 0.86 0.44 -1.55", "F 1.70 -0.38 0.57", "F -1.70 0.38 -0.57", "F 1.01 0.43 2.83", "F -1.01 -0.43 -2.84", "Y -2.45 -1.92 0.36", "Y 2.45 1.92 -0.36", "Y 1.04 -1.86 2.38", "Y -1.04 1.86 -2.38", "Y -0.82 1.84 2.69", "Y 0.82 -1.84 -2.69", "F 0.90 2.94 -1.67", "F -0.90 -2.94 1.67", "F -2.10 2.92 -0.63", "F 2.10 -2.92 0.62", "F 2.89 -1.69 -1.75", "F -2.90 1.70 1.74", "F 3.29 1.69 1.73", "F -3.29 -1.69 -1.74", "F 4.09 0.41 -0.51", "F -4.09 -0.41 0.51", "F 1.10 3.02 2.73", "F -1.10 -3.02 -2.74", "F -1.03 3.84 1.65", "F 1.03 -3.84 -1.66", "F 3.19 -1.60 2.52", "F -3.19 1.60 -2.52", "F -2.13 0.40 3.82", "F 2.13 -0.40 -3.83", "Y 4.03 -1.75 0.23", "Y -4.04 1.75 -0.24", "F -0.23 -1.70 4.10", "F 0.22 1.70 -4.11", "F -2.13 -3.91 -0.50", "F 2.13 3.91 0.49", "F -3.28 -1.74 2.54"], "highest_saddle": ["Co 0.00 0.00 0.00", "F -1.72 0.37 -0.20", "F 0.81 -1.09 1.18", "F 0.48 1.34 1.10", "F 1.52 0.25 -0.97", "F -0.28 -1.46 -1.05", "F -0.26 2.18 -1.16", "Y -0.66 0.45 -2.61", "Y 2.91 0.27 0.90", "Y -0.37 0.30 3.07", "F -2.11 -0.92 2.11", "F -1.11 -3.08 0.83", "F 2.88 -1.84 0.01", "F -2.22 1.51 2.22", "F -2.37 -0.98 -2.35", "Y 1.10 -3.30 0.23", "F 1.86 0.31 3.03", "F 0.88 -0.94 -3.36", "F 2.78 2.34 0.03", "F -2.49 1.61 -2.34", "F -0.22 -1.92 3.26", "Y -3.72 0.30 0.90", "F -3.42 -1.82 0.00", "F 0.98 1.58 -3.41", "Y 1.02 3.77 0.21", "F -1.16 3.67 0.84", "F -0.21 2.51 3.21", "Y -2.21 -3.14 -1.43", "F 1.95 -3.11 -2.03", "F -3.44 2.41 0.01", "F 2.04 -3.16 2.28", "F -0.28 -4.33 -1.19"]}, "notes_on_the_results": {"doubts": ["The path was chosen, and its forms were relaxed, as closed shells. Only its highest hops were then relaxed with spin polarisation, so another path could be lower.", "At the saddle of hop 3 the triplet is lower still, by 0.06 eV, so the defect may change its spin there.", "At the saddle of hop 2 the triplet is lower still, by 0.12 eV, so the defect may change its spin there.", "If the spin changes on the way, to 4 unpaired electrons, the barrier in r²SCAN could be as low as 2.11 eV. The crossing between the spins wasn't calculated."]}, "warnings_in_any_run_including_those_set_aside": {"cutoff_below_recommended": "The cutoff of 420 eV is below the recommended 500 eV.", "changed_orbitals": "An atom's p, d or f electrons moved to other orbitals or atoms between two SCF runs.", "neb_electronic_states": "The barrier may be based on energies from two different electronic states.", "neb_end_point": "The last end point is at least 0.810 eV higher than another geometry on the same side of the energy maximum, so the barrier from this end point is underestimated.", "changed_spin": "The magnetic moment of an atom or the cell changed by 0.3 Bohr magnetons between two SCF runs.", "barrier_in_doubt": "The path is highest at an end point, so it has no barrier, to the accuracy of force_tolerance.", "lost_moment": "An atom or the cell lost its initial magnetic moment."}, "run_times": ["a first look at one charge, with several r²SCAN relaxations side by side, in our DFT code (65 atoms): 331 s on 16 vCPUs (AMD EPYC).", "a stretch of the search, which is many r²SCAN relaxations and elastic bands, in our DFT code, 14 runs (65 to 257 atoms): 355 to 7,625 s each on 16 vCPUs (AMD EPYC).", "r²SCAN single point, in our DFT code, 12 runs (65 atoms): 9 to 24 s each on 16 vCPUs (AMD EPYC).", "r²SCAN single point, at the higher cutoff and on the finer mesh, in our DFT code, 5 runs (257 atoms): 91 to 204 s each on 16 vCPUs (AMD EPYC).", "relaxations in r²SCAN and then in HSE06, in our DFT code, 2 runs (65 atoms): 54 to 164 s each on 16 vCPUs (AMD EPYC).", "elastic bands in r²SCAN and then in HSE06, with their ends' relaxations, in our DFT code, 3 runs (65 atoms): 489 to 606 s each on 16 vCPUs (AMD EPYC, Intel Xeon).", "HSE06 single point, in our DFT code, 2 runs (65 atoms): 46 to 74 s each on 16 vCPUs (AMD EPYC).", "r²SCAN single points that test a closed shell against spin-polarised states, in our DFT code (257 atoms): 529 s on 16 vCPUs (AMD EPYC).", "r²SCAN elastic band with opposite spins free to part, with its single points, in our DFT code, 2 runs (257 atoms): 3,201 to 4,461 s each on 16 vCPUs (Intel Xeon).", "r²SCAN and HSE06 single points that test a closed shell against spin-polarised states, in our DFT code, 2 runs (65 atoms): 268 to 302 s each on 16 vCPUs (AMD EPYC)."]}